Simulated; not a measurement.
{"step": "TaF5* → TaF4* + F*", "covered_by": "H*, 24 in the cell, or 17.2 a nm²", "face": "Al₃Ta(110)", "about": "Part of a network of reactions for the thermal atomic layer deposition of Al3Ta on itself. The slab was cut from the crystal at rev-vdW-DF2's lattice (a = 3.846, c = 8.550 Å), and is 8.1 Å thick, with its lowest 57% of atoms held and Al outermost. In rev-vdW-DF2 it had the lowest surface energy of 23 endings of 9 low-index faces that aren't polar, each in its smallest cell, at chemical potentials midway between those of the film's equilibria with its two neighbouring solids. In rev-vdW-DF2's tests of this slab with Cl, CO and an adatom, a finer k-mesh than the energies' moved an energy of adsorption by up to 0.01 eV (0.7%), a wider cell (where the site was the same) by 0.01 eV (0.6%), and more held layers by 0.04 eV (2.3%), where the percentages are of those energies' mean size.", "method": "Plane-wave PAW DFT in our DFT code. rev-vdW-DF2 made the structures and vibrations, from starts that learned potentials proposed, and r²SCAN+rVV10, optB88-vdW and RPBE are single points on those structures. optB88-vdW is close kin to rev-vdW-DF2, so their agreement shows little. RPBE has no dispersion, so it binds large fragments too weakly, to the slab and to each other. A star marks what is adsorbed. Energies are electronic, with no zero-point energy unless they say so. PET-MAD ran with D3 dispersion. The slab is Al66Ta18, with its lowest 48 atoms held, in a cell of 1.40 nm² by 25 Å, with a dipole correction. Its k-mesh is 2×2 shifted for structures and 3×3 for energies, which are extrapolated from a Gaussian smearing of 0.2 eV. Each energy had a search for lower electronic states. rev-vdW-DF2's also tested for a magnet, and the other methods have spin only where it found one. In a bond or a structure the slab's atoms are marked (s) and the layer's (l), and z is from the slab's highest atom under the layer alone. Atoms count as bonded within 1.22 times the sum of their covalent radii plus 0.1 Å, and hollows of different stacking aren't told apart. Wavenumbers are with the slab held still, so by the reduced mass the stretch of a bond to one of its atoms is too low, by up to about half where that atom is much the lighter. The layer is held still too, so the stretch of a heavy atom's bond to one of its light atoms can be several times too low. The layer's copies are spectators, and whatever the equation names is added to them. Every structure has that same count, which stay whole on the slab but are arranged anew, and its energy is taken against the layer alone, as its own search arranged it, which needn't be the lowest way. What is added can squeeze the spectators into the rest of a small cell, which can cost more than on a wide face at this coverage. Only a metal atom that is added, bare or in a complex, may bond to spectators, and not if one of its ligands is their like. Any other bond to one counts as another species, and so as another step. Whether such a layer would form, or last at a process's temperature, isn't tested here. Each reactant and product is at its lowest found, in a cell of its own with the whole layer. But TaF5* was sought by landing the free molecule, so a lower form may lie behind a barrier. A path may pass through such a form, and the values still count from the given one.", "the_layer_alone_in_rev-vdW-DF2": {"copies_by_their_bonds": {"H to 2 Al": 11, "H to 1 Al and 1 Ta": 6, "H to 1 Al": 3, "H to 2 Al and 1 Ta": 2, "H to 1 Ta": 2}, "copies_under_a_slab_atom": 1, "it_rebuilds_the_face": "It moves atoms of the slab by up to about 1.6 Å."}, "search": "The learned potential PET-MAD began 18 scans and 40 guesses with the bonds half made, tried tops in 64 further arrangements of the spectators, and refined the lowest. DFT tried 3 of its lowest paths, and a lower one may exist. Moves between sites, of the spectators too, are taken to be faster than the step.", "known_errors": ["Against 15 barriers of small molecules on Ru, Rh, Ir and NiAl, derived from measurements (three are those of functionals that match molecular beams, one of them RPBE), the mean absolute error was 0.41 eV (46% of the mean size) in rev-vdW-DF2, 0.50 (55%) in r²SCAN+rVV10, 0.35 (39%) in optB88-vdW and 0.16 (18%) in RPBE. On average rev-vdW-DF2 put the 7 from the gas 0.56 eV (77%) too low, the 5 splittings on the surface 0.29 eV (31%) too low and the 3 recombinations 0.28 eV (22%) too high. In rev-vdW-DF2, 29 differences between them of over 0.2 eV (0.87 on average) were 58% off, and 86% had the right sign. So rev-vdW-DF2 missed our pass mark (0.2 eV and 25%, with differences under 50% off and 85% right in sign). RPBE met it. Trends between faces are barely tested. No measured case had a halogen, a precursor or a large ligand, or was on Mo or a silicide.", "In all 26 whole reactions that were checked against tabulated enthalpies (of metal halides, carbonyls and RuO₄), all four methods put the way from the gaseous precursor to the film too far uphill, by a mean 1.6 to 1.9 eV a molecule (47% to 57% of the mean size). Their spread doesn't show this error, and how it's shared among the steps is unknown.", "That check is of clean faces. Among spectators only two values were checked, water's binding among O on Ru and CO's barrier to burning among O on Rh (with 0.44 of a layer, against the measured 0.5), and the mean absolute error was 0.18 eV (20% of the mean size) in rev-vdW-DF2, 0.33 (37%) in r²SCAN+rVV10, 0.18 (21%) in optB88-vdW and 0.27 (30%) in RPBE. These are too few for a pass.", "A lower arrangement may exist. A fragment that is no step's reactant has seldom had such a start.", "Of 161 random states and tops on covered faces, a search twice as long from another seed found one lower by over 0.1 eV for 29 (18%), by 1.12 eV at most, and only a higher one for 25. It found one for 1 of the 2 that had none.", "In 14 random cases with no spin in the narrower cells, VASP's r²SCAN+rVV10 gave the saddles' heights over their two ends within 0.008 eV of this program's on average (1.0% of their mean size), and 0.04 eV at worst."], "outcome": "The top is a saddle that was converged on DFT's forces, with a negative curvature along its mode. DFT relaxations from its two sides gave the structures before and after it. Those could stop at 0.05 eV/Å, so either may be a shelf and no true minimum.", "top_above_the_reactants_eV": {"covered": {"rev-vdW-DF2": 0.62, "r²SCAN+rVV10": 0.73, "optB88-vdW": 0.61, "RPBE": 0.66, "range": "0.12 eV, 18% of their mean size (0.12 eV without RPBE)"}, "clean": {"rev-vdW-DF2": 0.11, "r²SCAN+rVV10": 0.14, "optB88-vdW": 0.12, "RPBE": 0.07}}, "top_above_the_free_molecule_eV": {"covered": {"rev-vdW-DF2": -0.71, "r²SCAN+rVV10": -0.97, "optB88-vdW": -0.83, "RPBE": 0.04, "range": "1.01 eV, 158% of their mean size (0.26 eV without RPBE)", "signs": "differ, but only by RPBE's"}, "clean": {"rev-vdW-DF2": -2.1, "r²SCAN+rVV10": -2.43, "optB88-vdW": -2.22, "RPBE": -0.81}}, "rise_of_the_top_from_the_clean_face_eV": {"rev-vdW-DF2": 1.39, "r²SCAN+rVV10": 1.46, "optB88-vdW": 1.4, "RPBE": 0.85, "range": "0.61 eV, 48% of their mean size (0.07 eV without RPBE)", "signs": "agree"}, "rates": {"about": "By transition-state theory, at kT/h over the highest in free energy of the top and the two sides, with no tunnelling, diffusion or count of equivalent paths. Where two fragments meet, a constant is per site, and is to be multiplied by both coverages. The adsorbate's atoms vibrate harmonically on a rigid slab, with imaginary modes and those under 50 cm⁻¹ raised to that, which understates the entropy of what is loosely bound. They leave out the layer's own vibrations and the entropy of its arrangements. The products apart have no energy here, so no rise to them is counted.", "°C": [200, 300, 400], "forward": {"rev-vdW-DF2_zero_point_change_to_the_top_eV": 0.0, "rev-vdW-DF2_prefactor_over_the_top_at_300_°C_per_s": "9.8e+11", "log10_rate_constant_per_s": {"rev-vdW-DF2": [5.4, 6.6, 7.4], "r²SCAN+rVV10": [4.2, 5.6, 6.5], "optB88-vdW": [5.5, 6.6, 7.4], "RPBE": [5.0, 6.2, 7.1], "range": [1.3, 1.0, 0.9], "range_without_RPBE": [1.3, 1.0, 0.9]}}, "from_the_gas": {"about": "Of an ideal gas that is trapped at every collision, and then either leaves or takes this step, on 15 sites a nm². It assumes a free way to where the path begins, which may be a ready hole in the layer, so the real chance may be orders of magnitude lower.", "collisions_per_site_and_s_at_10_Pa": [4900.0, 4400.0, 4100.0], "log10_chance_per_collision_if_the_way_in_is_free": {"rev-vdW-DF2": [0.0, 0.0, -0.2], "r²SCAN+rVV10": [0.0, 0.0, 0.0], "optB88-vdW": [0.0, 0.0, 0.0], "RPBE": [-5.8, -5.5, -5.3], "range": [5.8, 5.5, 5.3], "range_without_RPBE": [0.0, 0.0, 0.2]}}}, "in_rev-vdW-DF2": {"apart": {"TaF5*": "F to 1 Al; Ta to a spectator's H"}, "along_the_path": {"before": {"eV_against_the_top_on_the_structures_mesh": -0.51, "parting_Ta1–F5_Å": 2.07, "bonded": "F to 1 Al; Ta to a spectator's H"}, "top": {"eV_against_the_top_on_the_structures_mesh": 0.0, "parting_Ta1–F5_Å": 2.74, "bonded": "Ta to 1 Al; F to 1 Al; Ta to a spectator's H (×2)"}, "after": {"eV_against_the_top_on_the_structures_mesh": -0.16, "parting_Ta1–F5_Å": 3.88, "bonded": "F to 1 Al; Ta to a spectator's H (×2)"}}, "at_the_top": {"bonds_to_the_slab_Å": {"Ta1–Al(s)": [3.37], "F5–Al(s)": [1.76]}, "own_bonds_Å": {"Ta1–F2": 1.89, "Ta1–F3": 1.86, "Ta1–F4": 1.88, "Ta1–F6": 1.86}, "bader_charge_e": -0.42, "bader_charges_e": {"Ta1": 2.93, "F2": -0.65, "F3": -0.61, "F4": -0.65, "F5": -0.86, "F6": -0.6}, "work_function_eV": {"the_layer_alone": 4.42, "with_it": 4.73}, "wavenumbers_cm-1": "28i 24 51 107 118 130 156 165 194 205 214 226 240 462 627 645 666 682", "to_the_nearest_spectators_Å": ["Ta1–H(l) 1.78", "Ta1–H(l) 2.24", "F5–H(l) 2.31"], "structure_Å": "Ta1 0.00 0.00 2.17; F2 -0.28 1.83 1.81; F3 1.52 0.18 3.23; F4 0.09 -1.85 1.83; F5 -2.48 -0.41 1.08; F6 -1.25 -0.10 3.54; Al(s) -0.25 -0.34 -1.17; Al(s) -3.10 -0.49 -0.56; H(l) -0.28 0.06 0.41; H(l) 1.75 0.13 0.77; H(l) -1.59 -1.35 -0.82"}}, "notes": ["TaF5* is bound differently on the clean face (Ta to 4 Al and 1 Ta; F to 1 Al (×4)), so the two faces' values are of unlike states.", "The two faces' tops are bound in unlike ways, so their difference includes a change of path."], "doubts": ["The barrier to getting through the layer from the gas has no estimate here, and may be what limits this step.", "Some of these results are doubtful; see the notes after them."], "notes_on_the_results": {"doubts": ["TaF5*, with the layer, moves an atom of the slab by about 1.58 Å, so it doesn't simply lie on the face as that was cut.", "The top, with the layer, moves an atom of the slab by about 1.79 Å, so it doesn't simply lie on the face as that was cut."]}, "run_times": ["a search for a fragment's layers with the learned potential PET-MAD (117 atoms): 1,854 s on 16 vCPUs (AMD EPYC).", "anneals by molecular dynamics, and relaxations with a learned potential, and not DFT (108 atoms): 93 s on one shared H100.", "relaxations with a learned potential, and not DFT (108 atoms): 1 s on one shared H100.", "rev-vdW-DF2 relaxation of a slab in our DFT code, 5 runs (108 atoms): 49 to 378 s each on 16 vCPUs (AMD EPYC, Intel Xeon).", "rev-vdW-DF2 single point on a slab in our DFT code, with a search for lower electronic states, 3 runs (108 to 114 atoms): 40 to 323 s each on 16 vCPUs (AMD EPYC, Intel Xeon).", "a search for a fragment's poses with the learned potential PET-MAD (90 atoms): 678 s on 16 vCPUs (AMD EPYC).", "a search for a step's saddles with the learned potential PET-MAD, 2 runs (90 to 114 atoms): 815 to 2,626 s each on 16 vCPUs (Intel Xeon).", "a search for a fragment's poses among spectators with the learned potential PET-MAD (114 atoms): 2,157 s on 16 vCPUs (Intel Xeon).", "rev-vdW-DF2 search for a saddle and its ends in our DFT code, with the learned potential PET-MAD choosing the steps (114 atoms): 1,220 s on 16 vCPUs (Intel Xeon).", "r²SCAN+rVV10 single point on a slab in our DFT code, with a search for lower electronic states, 2 runs (108 to 114 atoms): 222 to 305 s each on 16 vCPUs (AMD EPYC, Intel Xeon).", "optB88-vdW single point on a slab in our DFT code, with a search for lower electronic states, 2 runs (108 to 114 atoms): 67 to 93 s each on 16 vCPUs (AMD EPYC, Intel Xeon).", "RPBE single point on a slab in our DFT code, with a search for lower electronic states, 2 runs (108 to 114 atoms): 54 to 56 s each on 16 vCPUs (Intel Xeon).", "rev-vdW-DF2 force constants of an adsorbate by finite differences in our DFT code (114 atoms): 720 s on 16 vCPUs (Intel Xeon)."]}